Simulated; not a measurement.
{"formula": "Ba2Sn2S5", "space_group": "C2/m", "property": "phonon spectrum", "method": {"name": "harmonic phonons by finite displacements in r²SCAN+rVV10", "program": "Our DFT code for the forces and phonopy 4.13 for the dynamical matrices, with our own scripts for the force constants, their interpolation and the sums", "known_error": "In our tests of r²SCAN, 11 of 136 crystals with a measured structure had an imaginary mode, and in 7 crystals whose lowest mode was at 20i to 73i cm⁻¹, VASP's lay within 9 cm⁻¹ of it. Those tests had phonopy's usual interpolation, and not this one, which hasn't been tested against measurement. It's least sure for the softest sound waves, which it can make too stiff or too soft, above all in layers, chains or molecules."}, "notes": ["The force constants are from frozen waves at 6 distinct wavevectors, on a superlattice that is at least 11 Å across.", "The electrons are smeared by 0.15 eV, which weakens any anomaly that comes from the Fermi surface.", "The zone's boundary is listed only where a wave doubles the cell.", "In a metal an imaginary mode can depend on the functional: in our test on a compound without moments, one of about 70i cm⁻¹ in r²SCAN was a real 75 in PBEsol.", "The k-points can move a metal's low modes far: in our tests a denser mesh raised one by half in one metal, and made a large imaginary one real in another.", "A negative frequency is an imaginary one.", "Wavevectors q are in the reciprocal axes of the conventional cell.", "The values leave out spin–orbit coupling."], "caution": "Some of these results are doubtful; see the notes after them.", "structure": {"cell": {"a": 14.063, "b": 5.562, "c": 7.125, "beta": 114.45}, "sites": [["Ba", "4i", 0.3924, 0, 0.6873], ["Sn", "4i", 0.1513, 0, 0.8757], ["S", "2a", 0, 0, 0], ["S", "4i", 0.1514, 0, 0.5348], ["S", "4i", 0.3473, 0, 0.1098]], "relaxed_in": "r²SCAN+rVV10", "starting_structure": "a calculated one from the Alexandria database"}, "values": {"has_imaginary_modes": true, "most_imaginary_frequency_cm-1": -198, "most_imaginary_at": "q = (1/2, 1/2, 0)", "highest_frequency_cm-1": 338, "optical_frequencies_at_gamma_cm-1": [-116, -61, 42, 54, 58, 70, 72, 79, 91, 98, 120, 127, 142, 152, 162, 176, 196, 199, 207, 215, 239, 241, 317, 331], "frequencies_at_zone_boundary_cm-1": {"q = (1/2, 1/2, 0)": [-198, 48, 49, 56, 58, 67, 69, 78, 95, 101, 109, 110, 111, 116, 145, 163, 179, 181, 183, 202, 203, 226, 230, 264, 264, 316, 322], "q = (1/2, 1/2, 1/2)": [-191, 25, 30, 57, 57, 62, 70, 77, 87, 109, 110, 115, 121, 131, 142, 163, 168, 177, 188, 204, 213, 222, 228, 255, 260, 321, 328], "q = (0, 0, 1/2)": [-78, -62, 42, 45, 46, 48, 49, 61, 65, 66, 68, 78, 95, 127, 134, 145, 148, 164, 182, 186, 194, 208, 219, 236, 251, 327, 336], "q = (1, 0, 1/2)": [-54, -48, 27, 38, 41, 51, 56, 57, 62, 84, 86, 92, 103, 116, 123, 134, 138, 167, 179, 191, 197, 206, 230, 247, 247, 322, 338], "q = (1, 0, 0)": [-54, -51, 29, 38, 39, 42, 60, 66, 67, 76, 86, 89, 105, 109, 122, 123, 142, 165, 184, 189, 200, 201, 228, 247, 268, 318, 328]}, "dispersion_cm-1": {"(ζ, 0, 0)": {"ζ = 0": [-116, -61, 0, 0, 0, 42, 54, 58, 70, 72, 79, 91, 98, 120, 127, 142, 152, 162, 176, 196, 199, 207, 215, 239, 241, 317, 331], "ζ = 1/2*": [-74, -56, 22, 25, 38, 43, 55, 55, 68, 81, 83, 89, 98, 119, 121, 138, 138, 164, 180, 192, 200, 202, 224, 235, 260, 318, 330], "ζ = 1": [-54, -51, 29, 38, 39, 42, 60, 66, 67, 76, 86, 89, 105, 109, 122, 123, 142, 165, 184, 189, 200, 201, 228, 247, 268, 318, 328]}, "(0, ζ, 0)": {"ζ = 0": [-116, -61, 0, 0, 0, 42, 54, 58, 70, 72, 79, 91, 98, 120, 127, 142, 152, 162, 176, 196, 199, 207, 215, 239, 241, 317, 331], "ζ = 1/2*": [-187, 45, 47, 57, 63, 67, 73, 80, 92, 95, 103, 106, 115, 132, 133, 168, 174, 179, 186, 201, 202, 220, 236, 262, 263, 318, 320], "ζ = 1": [-54, -51, 29, 38, 39, 42, 60, 66, 67, 76, 86, 89, 105, 109, 122, 123, 142, 165, 184, 189, 200, 201, 228, 247, 268, 318, 328]}, "(0, 0, ζ)": {"ζ = 0": [-116, -61, 0, 0, 0, 42, 54, 58, 70, 72, 79, 91, 98, 120, 127, 142, 152, 162, 176, 196, 199, 207, 215, 239, 241, 317, 331], "ζ = 1/4*": [-93, -61, 23, 25, 38, 43, 56, 60, 64, 69, 76, 88, 95, 124, 134, 139, 149, 161, 182, 189, 196, 207, 217, 237, 246, 322, 334], "ζ = 1/2": [-78, -62, 42, 45, 46, 48, 49, 61, 65, 66, 68, 78, 95, 127, 134, 145, 148, 164, 182, 186, 194, 208, 219, 236, 251, 327, 336]}}, "density_of_states": {"bin_width_cm-1": 20, "percent_of_modes": [1, 5, 11, 10, 8, 8, 9, 2, 8, 7, 7, 4, 5, 2, 0, 2, 5], "percent_imaginary": 4.4}, "mean_frequency_cm-1": null, "zero_point_energy_meV_per_atom": null, "vibrational_entropy_J_per_K_mol_atoms": null, "isochoric_heat_capacity_J_per_K_mol_atoms": null}, "ground_state": {"method": "r²SCAN+rVV10", "program": "our DFT code", "energy_above_hull_meV_per_atom": 115, "magnetic_order": "none"}, "notes_on_the_results": {"notes": ["For the interpolation, each force constant is shared among its pair's periodic images, with weights that fall as the seventh power of their distance, and the shares are then adjusted to meet Born and Huang's conditions of rotational invariance and zero stress. That leaves the modes at the superlattice's own wavevectors as they were calculated.", "The imaginary modes weren't calculated again with more k-points, although too few can make one where the bands are steep.", "There are imaginary modes at 6 of the 6 wavevectors that were calculated. The lowest calculated mode is 198i cm⁻¹ at q = (1/2, 1/2, 0). It has 98% of its kinetic energy on S. S moves furthest. So the crystal, as calculated, would distort at 0 K, unless zero-point motion prevents it. Heat can make such a structure stable, which harmonic phonons can't show.", "The sums over the modes don't count as values, since they need every mode to be real. With every imaginary mode, which is 4.4% of all, taken as a real one of the same size, the sums over the zone give a mean frequency of 144 cm⁻¹, a zero-point energy of 26.8 meV per atom, and at 298 K an entropy of 39.5 and a heat capacity of 23.7 J/(K·mol of atoms). The lowest gap in the spectrum runs from 268 to 315 cm⁻¹.", "It's calculated as a metal, without LO–TO splitting, so if the real crystal has a gap, the top of each band of modes may be too low.", "The dispersion's lines are in the reciprocal axes of the conventional cell, and run from Γ up to the wave that doubles the primitive cell. A point with * is interpolated, which is least sure for the lowest branches, and can make a real mode imaginary, or an imaginary one real.", "The remaining notes are on the crystal's structure and ground state.", "The ground state's bands, in r²SCAN+rVV10, touch or overlap only slightly, and that functional can close a real gap."]}, "run_times": {"this_property": ["Our DFT code, r²SCAN+rVV10 single point, 86 runs: from 8 s (9 atoms, 256 k-points) to 89 s (18 atoms, 128 k-points) on 16 vCPUs, summing to 43 min.", "phonopy, phonon spectrum and thermal properties from given force constants (9 atoms): 2 s on 4 vCPUs (AMD EPYC).", "phonopy, phonon spectrum and thermal properties from given force constants (9 atoms): 2 s on 1 vCPU (Intel Xeon).", "phonopy, phonon density of states from given force constants (9 atoms): 1 s on 1 vCPU (Intel Xeon).", "phonopy, phonon dispersion from given force constants (9 atoms): 1 s on 1 vCPU (Intel Xeon).", "Together these used 11 vCPU-hours."]}}